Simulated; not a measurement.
{"formula": "BaNd2PdO5", "space_group": "P4/mbm", "property": "band gap", "method": {"name": "HSE06, without phonons or spin–orbit coupling", "program": "our DFT code", "known_error": "We have no test on such crystals, and in our tests on nine compounds of Pd, Pt or Ir without moments, none an oxide, fluoride or chloride, HSE06 missed the measured gap by 0.3 eV on average, either way."}, "notes": ["If this gap lies between the filled and the empty d levels of Pd, excitations within that shell can absorb light far below it.", "HSE06's band edges were sought on its k-mesh, at points where the ground state's bands lie at or near their edges, and where its own levels pointed to a narrower gap. So a place that symmetry doesn't fix is usually taken from those bands, and is only rough.", "Real 4f levels can lie within the gap, and absorb light below it.", "Coordinates of k are in the reciprocal axes of the conventional cell.", "The remaining notes are on the crystal's structure and ground state.", "Nd is calculated as trivalent, with its 4f electrons held in the core, so their moment and levels are left out. Its PAW file is pslibrary's, regenerated with an added f projector that was set by agreement with VASP."], "structure": {"cell": {"a": 6.763, "c": 5.92}, "sites": [["Ba", "2a", 0, 0, 0], ["Nd", "4h", 0.1725, 0.6725, 0.5], ["Pd", "2d", 0, 0.5, 0], ["O", "2b", 0, 0, 0.5], ["O", "8k", 0.3594, 0.8594, 0.25]], "relaxed_in": "r²SCAN", "starting_structure": "a measured one from the Crystallography Open Database"}, "values": {"band_gap_eV": 4.1, "gap_type": "indirect", "valence_top_at": "Z", "conduction_bottom_at": "near k = (0.29, 0.25, 0.5)", "least_direct_gap_eV": 4.17, "least_direct_gap_at": "near k = (0.21, 0.21, 0.34)"}, "ground_state": {"method": "r²SCAN", "program": "our DFT code", "energy_above_hull_meV_per_atom": 0, "band_gap_eV": 2.7, "magnetic_order_without_4f_moments": "none"}, "run_times": {"this_property": ["Our DFT code, HSE06 single point with band energies (18 atoms, 36 k-points, bands at 6 k-points): 2.7 min on 16 vCPUs (AMD EPYC)."]}}